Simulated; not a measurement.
{"formula": "TeSe2", "space_group": "R-3m", "property": "point defect", "of": {"defect": "Br on Se's site"}, "method": {"name": "r²SCAN+rVV10 supercell at one k-point, searched from several starting structures in PBEsol, corrected for its size, and set against HSE06's band edges", "program": "VASP 6.6.1, with our DFT code for the band edges and the permittivity, and pydefect 0.10.1 for the correction", "known_error": "Twenty donors' levels were 0.15 eV from measured ones on average, but the seven deeper than 0.1 eV were 0.4 off and the worst 1.4; formation energies were 0.5 eV off for Schottky and Frenkel pairs, nearly all in halides, and a like calculation of neutral oxygen vacancies was 0.8 eV off."}, "notes": ["Charges from +1 to −1 were calculated, in a supercell of 48 atoms whose images lie 11.0 Å apart. There, at one mean-value k-point, away from Γ, VASP relaxed eleven defect structures with PBEsol, and then, with r²SCAN+rVV10, the best at each charge that the defect held. A relaxation stops, often at its first step in the second functional, once it is predicted to gain under 4 meV more in the first or 8 meV in the second, and that gain is counted. One that runs out of steps may have up to 50 meV left. The size correction (after Kumagai and Oba) uses a static permittivity of 10 to 165 by axis, from our DFT code's perturbation theory with r²SCAN. That functional gives this crystal a direct gap of only 0.25 eV, so the permittivity is a rough one, from a coarse k-mesh that avoids the points of high symmetry.", "Br₂ is taken as no richer than at 1000 K and 1 bar, and all else is at 0 K.", "Only the nearest neighbours are listed, so longer bonds may be left out.", "The remaining notes are on the crystal's structure and ground state.", "The ground state's two gaps alone don't show whether spin–orbit coupling has inverted the bands.", "With spin–orbit coupling a gap in r²SCAN+rVV10 is usually too narrow, unless the bands are inverted, so it needn't be nearer the real one than the gap without."], "caution": "Some of these results are doubtful; see the notes after them.", "structure": {"cell": {"a": 3.937, "c": 18.792}, "sites": [["Te", "3a", 0, 0, 0], ["Se", "6c", 0, 0, 0.2448]], "relaxed_in": "r²SCAN+rVV10", "starting_structure": "a calculated one from the Alexandria database"}, "values": {"host_band_gap_eV": 0.41, "stable_charges": [1, 0], "transition_levels": [{"charges": "+1/0", "above_valence_band_eV": 0.41, "below_conduction_band_eV": 0.0, "kind": "shallow donor"}], "formation_energy_with_fermi_level_at_valence_band_top_eV": {"+1": 0.16, "0": 0.57}, "formation_energy_with_fermi_level_in_mid_gap_eV": 0.36, "growth_for_these_energies": {"favours_the_defect": "most", "chemical_potentials_from_elements_at_0_K_eV": {"Br": -1.08, "Se": 0.0}, "in_equilibrium_with": ["the phases into which the crystal would decompose, in its place", "Br₂ gas at 1000 K and 1 bar", "elemental Se"]}}, "ground_state": {"method": "r²SCAN+rVV10", "program": "our DFT code", "energy_above_hull_meV_per_atom": 19, "magnetic_order": "none"}, "notes_on_the_results": {"notes": ["Aligned by the mean electrostatic potential, HSE06's valence-band top lies 0.11 eV below r²SCAN+rVV10's, and its conduction-band bottom 0.08 eV above r²SCAN+rVV10's, whose gap is 0.22 eV with the supercell's settings. These values leave out spin–orbit coupling, which narrows the ground state's gap by 0.12 eV. Unless it is said below, a deep level stays put while those edges move, so its depth changes by that edge's shift.", "The level (+1/0) is shallow: no deeper state of its electron was found by a search that began in PBEsol, and a hydrogen-like model with a calculated band mass of 0.12 free-electron masses binds it by under 0.01 eV.", "At a charge of +1, it has 3 Te at 2.99 to 3.03 Å and 3 Se at 3.61 Å, where Se had 3 Te at 2.82 Å and 3 Se at 3.71 Å.", "These energies put the crystal 15 meV per atom above its competing phases of other formulas, which is within the functional's error, so it is taken as level with them, which narrows the chemical potentials' range or fixes them.", "With the Fermi level at the valence-band top, the formation energy is 1.89 eV at a charge of −1. By these runs that charge is never stable, and in a larger cell the defect may not keep it.", "The remaining notes are on the crystal's structure and ground state.", "The crystal lies 19 meV per atom above another structure of this formula, one from the Materials Project in space group C2, whose strongest bonds, judged by their lengths, form chains.", "In r²SCAN+rVV10, a gap as narrow as this crystal's is often half the real one, or less."]}, "run_times": {"this_property": ["Our DFT code, r²SCAN single point, 2 runs (3 atoms): 6 s (108 k-points) and 6 s (500 k-points) on 4 vCPUs (AMD EPYC).", "Our DFT code, r²SCAN single point with band energies, 5 runs (3 atoms, 256 k-points): from 5 s (bands at 15 k-points) to 9 s (bands at 156 k-points) on 4 vCPUs (AMD EPYC), summing to 31 s.", "Our DFT code, HSE06 single point with band energies, 2 runs (3 atoms, 196 k-points, bands at 3 k-points): 26 to 27 s each on 16 vCPUs (AMD EPYC).", "Our DFT code, r²SCAN DFPT permittivity and Born charges with their ground state (3 atoms, 108 k-points): 91 s on 4 vCPUs (AMD EPYC).", "Our DFT code, r²SCAN DFPT Γ-point phonons with their ground state (3 atoms, 108 k-points): 2.6 min on 4 vCPUs (AMD EPYC).", "pydefect, finite-size charge corrections, 13 runs: 3 to 4 s each on 4 vCPUs, summing to 42 s.", "Its runs, timed or not, include those on the perfect crystal, and any on an element, but not those behind its hull of competing phases."]}}